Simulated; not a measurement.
{"formula": "CuAu5", "space_group": "Amm2", "property": "plasma frequency and Fermi velocity", "method": {"name": "r²SCAN", "program": "The DFT code and BoltzTraP2 26.3.1", "known_error": "In our tests on 28 metals, its plasma frequencies missed the measured ones by 13% in the median and were mostly too high, most of all in the magnets Fe and FeSn, at 1.7 and 2.6 times the measured."}, "notes": ["BoltzTraP2 interpolated the bands from 6292 irreducible k-points. The sums over the Fermi surface are at 300 K, without spin–orbit coupling. The plasma frequency is Drude's, unscreened. All electrons are taken to have one mean free path λ, which isn't calculated. Correlations that make electrons heavier are left out."], "caution": "The crystal's structure or ground state is in some doubt; see the notes after the results.", "structure": {"cell": {"a": 4.748, "b": 2.883, "c": 14.67}, "sites": [["Cu", "2a", 0, 0, 0], ["Au", "2a", 0, 0, 0.342], ["Au", "2a", 0, 0, 0.6583], ["Au", "2b", 0.5, 0, 0.1101], ["Au", "2b", 0.5, 0, 0.4478], ["Au", "2b", 0.5, 0, 0.7786]], "relaxed_in": "r²SCAN", "starting_structure": "a calculated one from the Alexandria database"}, "values": {"plasma_frequency_eV": 8.16, "rms_fermi_velocity_1e5_m_per_s": 12.2, "resistivity_times_mean_free_path_1e-16_ohm_m2": 9.18, "lowest_plasma_frequency_eV": 7.79, "highest_plasma_frequency_eV": 8.41, "resistivity_times_mean_free_path_along_best_axis_1e-16_ohm_m2": 8.56, "resistivity_times_mean_free_path_along_worst_axis_1e-16_ohm_m2": 9.92}, "ground_state": {"method": "r²SCAN", "program": "dft", "energy_above_hull_meV_per_atom": 35, "magnetic_order": "none"}, "notes_on_the_results": {"notes": ["The plasma frequency is 8.41 eV along a, 8.28 along b and 7.79 along c, with a root mean square of 8.16. On their own k-mesh, these sums have 0.29 states per eV and atom at the Fermi level.", "The resistivity times λ is 8.56 × 10⁻¹⁶ Ω m² along b, 9.17 along a and 9.92 along c, with a harmonic mean of 9.18.", "The remaining notes are on the crystal's structure and ground state.", "Another structure of this formula, one from Alexandria in space group P4/mmm, lies 34 meV per atom below the crystal."]}, "run_times": {"this_property": ["r²SCAN single point with band energies (6 atoms, 450 k-points, bands at 156 k-points): 39 s on 4 vCPUs (Intel Xeon).", "r²SCAN single point with band energies, 13 runs (6 atoms, 450 k-points): from 9 s (bands at 320 k-points) to 43 s (bands at 1,150 k-points) on 16 vCPUs, summing to 5.0 min.", "BoltzTraP2, band interpolation and Boltzmann transport, 4 runs (6 atoms, 6 bands): from 20 s (375 irreducible k-points) to 84 s (2,300 irreducible k-points) on 4 vCPUs (AMD EPYC), summing to 2.6 min.", "BoltzTraP2, band interpolation and Boltzmann transport (6 atoms, 6 bands, 6,292 irreducible k-points): 2.3 min on 32 vCPUs (AMD EPYC).", "Together these used 2.8 vCPU-hours."]}}